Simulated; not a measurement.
{"material": "amorphous La₂O₃", "defect": "Ti in place of La", "method": "These results are calculated by density functional theory, in the hybrid HSE06 unless a key names another functional. The film is modelled by 6 periodic cells, with no surface, which were chosen from 9 for a low energy and a wide gap. First the learned potential PET-MAD-S 1.6 quenched them from the melt at about 400 K/ps, with springs to keep hot anions from pairing. r²SCAN then aged each by keeping whichever of over 100 local disturbances lowered it, and r²SCAN+rVV10 relaxed it to zero stress. Plain r²SCAN then relaxed its atoms once more. Each site is a random La atom of a cell. The film only relaxes about the defect, and isn't melted or annealed with it, so an impurity that was there during growth may be bonded otherwise. Our plane-wave PAW DFT code relaxed each charge at fixed volume and spin, first in r²SCAN (500 eV) from distorted starts and from the neighbouring charges' structures, and then in HSE06 (450 eV) from the best of those, at Γ. Spin–orbit coupling and zero-point motion are left out. Charged cells have Kumagai and Oba's correction, and vertical levels that of Gake et al., both in our own code, with the film's dielectric constants from perturbation theory in r²SCAN, at Γ in one to three of its cells.", "known_error": "In our tests, mostly on vacancies, H and main-group guests in oxides and nitrides, a site's thermodynamic level in HSE06 moved by 0.05 eV in VASP at the same structures (root mean square), by 0.2 in a cell four times as large, and by 0.2 with 60% more starts, which moved a mean of six sites by 0.1. Most hardly moved, and a few by 1 eV or more. Those starts moved HSE06's vertical levels by 0.4 eV, and formation energies in both HSE06 and r²SCAN by 0.2, apart from two sites in Si₃N₄. Where we compared them, HSE06's gaps of such cells lay from about 1.5 eV under measured ones (SiO₂ and AlN) to about 1 over (Nb₂O₅), so whether a level near an edge is in a real film's gap isn't settled.", "check_against_measurements": "In HSE06, eleven vertical levels in amorphous oxides were 0.9 eV from measured absorption, photoemission and detrapping energies (root mean square), which misses our bar of 0.6, though an absorption also has the attraction that these leave out. The error in a change was 1.2 eV, against 2.1 for predicting none. HSE06's thermodynamic levels in two silicate glasses failed against redox potentials in melts: under 80% of pairs were in order, and changes were worse than predicting none. A melt compensates each charge and these cells don't, and the errors follow the defect's charge, by about 1 eV for each unit.", "definitions": "A level is the Fermi level at which two relaxed charges are equal in energy, whatever barrier lies between them. A vertical level keeps the atoms of its first charge, and has no attraction between electron and hole. Each method's edges are its own highest filled and lowest empty levels of the same cell with nothing added. They can be tail states, and they and the film's own traps can lie on the miscoordinated atoms that a fast quench leaves. U is the level at which a charge gains an electron less that at which it loses one. It is given only at sites where every carrier is on or beside the defect, and the spin on the Ti changes in both steps with no bond between anions made or broken, so its mean needn't be the difference of the mean levels. A carrier counts as spread if under about half of it lies in a sphere of 15 atoms' volume. So small a cell can't hold a shallow, hydrogen-like state. A state with no unpaired electron is spin-restricted. Each method has its own state of each charge, which is the lowest that it found, except that one with a spread carrier has to be 0.7 eV lower to count, and one with a carrier trapped elsewhere 0.5 eV. Charges that weren't tried can be lower, as the film itself can trap further carriers. A bond is any contact within 0.45 Å of the covalent radii's sum that no third atom bridges at over 80°. Formation energies have the Fermi level at the method's own valence edge, and exchange atoms with ω-Ti and double hcp La. They leave out what the glass itself gained, where undoing the defect shows a gain. If the Ti held all the change, its formal valence would be the charge plus 3. An atom's spin or share is that in its Voronoi cell.", "charges_tried": ["+1", "0", "−1"], "site": "3 of 6", "place_angstrom": [4.09, 5.59, 7.23], "bonds_of_the_La_that_was_there_in_r2scan": "O at 2.36, O at 2.39, O at 2.42, O at 2.44, O at 2.46, O at 2.53 Å", "the_host_cells_atoms_by_number_of_bonds_in_r2scan": {"La": {"5": 4, "6": 26, "7": 11, "8": 1}, "O": {"3": 3, "4": 49, "5": 10, "6": 1}}, "structure_before_relaxing_made_from_the_r2scan_host": {"lattice_angstrom": [[12.016, 0.162, -0.108], [0.164, 12.496, -0.089], [-0.107, -0.09, 12.37]], "positions_angstrom": {"La1": [8.09, 1.04, 2.44], "La2": [10.42, 8.41, 5.29], "La3": [-0.1, 2.39, 2.33], "La4": [3.98, 11.62, 10.92], "La5": [6.99, 3.82, 8.95], "La6": [6.84, 1.63, 11.67], "La7": [10.46, 0.33, 5.22], "La8": [6.87, 6.96, 11.58], "La9": [8.24, 8.17, 2.29], "La10": [6.95, 2.65, 5.37], "La11": [9.88, 7.03, 9.17], "La12": [1.73, 8.96, 7.64], "La13": [0.61, 5.46, 6.5], "La14": [5.44, 10.59, 2.0], "La15": [4.31, 4.54, 11.42], "La16": [10.5, 10.83, 1.85], "La17": [5.06, 8.24, 4.88], "La18": [2.74, 5.06, 3.24], "La19": [1.53, 2.1, 5.25], "La20": [10.28, 0.56, 11.14], "La21": [1.36, 2.12, 11.33], "La22": [0.82, 9.83, 11.17], "La23": [10.09, 4.97, 3.71], "La24": [1.81, 8.53, 3.94], "La25": [10.39, 3.1, 8.25], "La26": [7.29, 0.26, 8.06], "La27": [10.23, 10.38, 8.37], "La28": [7.69, 10.49, 11.68], "La29": [0.91, -0.04, 8.38], "La30": [6.61, 9.13, 8.41], "La31": [4.17, 1.62, 1.96], "La32": [3.94, 2.12, 8.11], "La33": [3.46, 7.8, 0.71], "La34": [1.84, 11.6, 1.88], "La35": [6.62, 4.45, 1.97], "La36": [7.77, 6.21, 6.21], "La37": [7.89, 10.69, 4.97], "La38": [4.38, 11.75, 5.57], "La39": [9.56, 4.2, 12.11], "La40": [11.58, 7.22, 1.03], "La41": [1.01, 6.06, 10.17], "O42": [9.82, 9.05, 0.65], "O43": [1.26, 7.61, 11.94], "O44": [11.86, 8.51, 9.18], "O45": [8.92, 2.59, 10.29], "O46": [5.72, 7.41, 7.06], "O47": [6.34, 10.86, 6.94], "O48": [0.58, 9.56, 2.28], "O49": [10.22, 6.06, 5.81], "O50": [6.15, 2.35, 3.12], "O51": [3.91, 8.79, 2.81], "O52": [0.32, 0.38, 3.64], "O53": [2.62, 3.73, 6.58], "O54": [11.26, 2.4, 12.38], "O55": [11.62, 11.53, 9.78], "O56": [3.37, 6.47, 4.98], "O57": [8.02, 0.51, 4.67], "O58": [4.53, 4.22, 9.1], "O59": [2.13, 6.62, 8.14], "O60": [2.72, 0.95, 9.76], "O61": [5.93, 1.59, 9.54], "O62": [8.09, 8.43, 10.17], "O63": [5.25, 2.86, 0.33], "O64": [6.81, 4.64, 11.18], "O65": [5.87, 10.48, 10.16], "O66": [5.72, 10.38, 4.26], "O67": [11.59, 5.16, 8.44], "O68": [8.32, 2.35, 7.31], "O69": [7.88, 10.73, 2.4], "O70": [11.08, 4.86, 1.6], "O71": [0.34, 4.13, 4.52], "O72": [11.8, 1.82, 9.55], "O73": [8.12, 6.11, 1.14], "O74": [1.67, 6.81, 2.33], "O75": [3.26, 9.58, 5.79], "O76": [7.74, 4.77, 4.2], "O77": [6.17, 4.46, 6.73], "O78": [0.59, 7.74, 5.82], "O79": [8.89, 12.37, 12.69], "O80": [10.71, 6.13, 11.22], "O81": [5.46, 1.21, 6.56], "O82": [3.86, 12.18, 3.16], "O83": [8.54, 5.4, 8.36], "O84": [1.99, 4.29, 11.29], "O85": [2.57, 0.61, 6.73], "O86": [9.27, 11.73, 6.82], "O87": [14.35, 10.63, 9.37], "O88": [2.57, 0.74, 0.43], "O89": [5.75, -0.14, 0.42], "O90": [3.02, 10.16, 12.54], "O91": [4.43, 5.47, 1.65], "O92": [7.6, 8.12, 4.58], "O93": [12.02, 11.83, 0.25], "O94": [8.65, 11.66, 9.81], "O95": [4.6, 6.82, 11.29], "O96": [10.21, 10.54, 4.2], "O97": [9.96, 2.22, 3.42], "O98": [6.44, 8.77, 0.72], "O99": [10.35, 7.37, 3.17], "O100": [0.09, 10.6, 7.09], "O101": [2.34, 2.74, 2.95], "O102": [8.15, 2.97, 0.99], "O103": [11.69, 1.76, 6.62], "O104": [8.92, 8.48, 7.31], "Ti105": [4.09, 5.59, 7.23]}}, "gap_in_hse06_ev": 4.67, "gap_in_r2scan_ev": 3.67, "levels": [{"charges": "+1/0", "above_valence_edge_in_hse06_ev": 3.54, "below_conduction_edge_in_hse06_ev": 1.13, "above_valence_edge_in_r2scan_ev": 3.25}, {"charges": "0/−1", "above_valence_edge_in_hse06_ev": 4.48, "below_conduction_edge_in_hse06_ev": 0.18, "above_valence_edge_in_r2scan_ev": 3.63}], "vertical_levels": [{"from_charge": "0", "to_charge": "+1", "above_valence_edge_in_hse06_ev": 2.09, "below_conduction_edge_in_hse06_ev": 2.57}, {"from_charge": "−1", "to_charge": "0", "above_valence_edge_in_hse06_ev": 3.05, "below_conduction_edge_in_hse06_ev": 1.61}], "u_by_charge_in_hse06_ev": {"0": 0.94}, "states_in_hse06": [{"charge": "+1", "unpaired_electrons": 0, "lowest_of_the_charges_tried_at_fermi_levels": "below 3.54 eV", "formation_energy_in_r2scan_ev": -0.98, "correction_included_in_hse06_ev": -0.07, "bonds_of_the_added_Ti": "O at 1.80, O at 1.88, O at 2.01, O at 2.03, O at 2.08 Å", "unpaired_electrons_tried_in_either_method": [0], "starts": {"HSE06": 1, "r²SCAN": 11}, "largest_force_ev_per_angstrom": 0.041, "relaxed_positions_of_atoms_that_moved_over_0.15_angstrom": {"La1": [7.84, 0.79, 2.48], "La3": [-0.3, 1.97, 2.14], "La7": [10.46, 0.11, 5.27], "La13": [1.06, 5.55, 6.43], "La17": [4.83, 8.12, 4.92], "La18": [2.51, 5.02, 3.02], "La19": [1.45, 1.98, 5.11], "La22": [0.94, 9.74, 11.06], "La23": [10.24, 5.11, 3.72], "La24": [1.66, 8.47, 3.82], "La40": [11.5, 7.25, 0.89], "La41": [1.14, 6.0, 10.06], "O44": [11.98, 8.47, 9.1], "O46": [5.38, 7.1, 7.12], "O48": [0.58, 9.69, 2.05], "O49": [10.09, 6.13, 5.78], "O51": [3.77, 8.85, 2.79], "O52": [0.58, 0.32, 3.88], "O53": [3.13, 4.18, 6.74], "O54": [11.25, 2.55, 12.21], "O55": [11.65, 11.51, 9.94], "O56": [2.95, 6.57, 4.68], "O57": [7.83, 0.46, 4.79], "O58": [4.59, 4.58, 9.06], "O59": [2.64, 6.53, 8.04], "O66": [5.63, 10.26, 4.34], "O67": [11.79, 5.19, 8.3], "O69": [7.78, 10.8, 2.53], "O71": [0.46, 4.17, 4.62], "O74": [1.56, 6.85, 2.13], "O76": [7.88, 4.6, 4.27], "O77": [5.95, 4.47, 6.81], "O83": [8.64, 5.31, 8.28], "O84": [2.12, 4.21, 11.13], "O88": [2.71, 0.67, 0.31], "O91": [4.36, 5.32, 1.63], "O92": [7.44, 7.98, 4.62], "O93": [12.0, 12.51, 0.72], "O95": [4.66, 6.81, 11.44], "O97": [10.0, 1.12, 3.11], "O101": [2.14, 2.64, 2.77], "Ti105": [4.26, 5.46, 7.52]}}, {"charge": "0", "unpaired_electrons": 1, "carriers": "on or beside the defect", "lowest_of_the_charges_tried_at_fermi_levels": "above 3.54 eV and below 4.48 eV", "formation_energy_in_r2scan_ev": 2.27, "bonds_of_the_added_Ti": "O at 2.00, O at 2.02, O at 2.13, O at 2.20, O at 2.37, O at 2.43 Å", "atoms_with_most_spin": [{"atom": "Ti105", "spin": 0.92}], "other_minima": [{"uncorrected_energy_over_this_in_hse06_ev": 0.18, "unpaired_electrons": 1}], "unpaired_electrons_tried_in_either_method": [1], "starts": {"HSE06": 2, "r²SCAN": 17}, "largest_force_ev_per_angstrom": 0.037, "relaxed_positions_of_atoms_that_moved_over_0.15_angstrom": {"La5": [6.95, 3.92, 8.85], "La13": [0.84, 5.44, 6.58], "La15": [4.34, 4.54, 11.23], "La18": [2.81, 5.08, 3.46], "La32": [3.91, 2.23, 8.01], "La33": [3.4, 7.72, 0.84], "O42": [9.89, 8.98, 0.76], "O46": [5.6, 7.27, 7.2], "O48": [0.61, 9.67, 2.39], "O56": [3.62, 6.26, 5.36], "O58": [4.48, 4.51, 8.84], "O59": [2.31, 6.55, 8.12], "O61": [5.93, 1.78, 9.49], "O74": [1.68, 6.8, 2.48], "O77": [6.01, 4.51, 6.64], "O91": [4.42, 5.45, 1.9], "O95": [4.57, 6.76, 11.49], "Ti105": [4.23, 5.56, 7.16]}}, {"charge": "−1", "unpaired_electrons": 2, "carriers": "on or beside the defect", "lowest_of_the_charges_tried_at_fermi_levels": "above 4.48 eV", "formation_energy_in_r2scan_ev": 5.9, "correction_included_in_hse06_ev": 0.19, "bonds_of_the_added_Ti": "O at 1.95, O at 1.98, O at 2.17, O at 2.23 Å", "atoms_with_most_spin": [{"atom": "Ti105", "spin": 1.47}], "other_minima": [{"uncorrected_energy_over_this_in_hse06_ev": 0.15, "unpaired_electrons": 0, "carriers": "some trapped elsewhere in the film"}], "unpaired_electrons_tried_in_either_method": [0, 2], "starts": {"HSE06": 2, "r²SCAN": 22}, "largest_force_ev_per_angstrom": 0.012, "relaxed_positions_of_atoms_that_moved_over_0.15_angstrom": {"La13": [1.15, 5.47, 6.49], "La17": [4.93, 8.15, 4.9], "La32": [3.91, 2.26, 8.02], "La41": [1.15, 6.08, 10.1], "O46": [5.56, 7.38, 7.08], "O49": [10.08, 6.1, 5.8], "O53": [2.55, 3.57, 6.55], "O56": [3.07, 6.53, 4.8], "O58": [4.46, 4.35, 9.11], "O59": [2.58, 6.62, 8.19], "O67": [11.83, 5.21, 8.36], "O77": [6.1, 4.56, 6.87], "O83": [8.75, 5.26, 8.36], "O91": [4.44, 5.25, 1.74], "O95": [4.56, 6.78, 11.53], "Ti105": [4.58, 5.85, 7.87]}}]}